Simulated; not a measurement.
{"formula": "Ca4SbI5", "space_group": "C2/m", "property": "relaxed structure and formation energy", "method": {"name": "r²SCAN+rVV10", "program": "our DFT code"}, "notes": ["A learned potential took the relaxation's first steps, and DFT finished it. No distortion of lower symmetry was looked for, except any that an order of spins or orbitals brings, so the crystal may be unstable against one.", "The values with spin–orbit coupling rest on a further run, with no atom moved. All the others leave it out. In our tests on six compounds, our DFT code and VASP differed by 0.01 eV per atom on average in the coupling's effect on the formation energy.", "The hull is built from a list of measured and predicted phases of these elements, in the same method. Most of those were relaxed by a learned potential and then loosely by DFT, which in a few left the potential's cell as it was.", "A label such as Ca1 counts that element's sites, in the structure's order.", "The formation energy is relative to fcc Ca, rhombohedral Sb and solid I₂.", "Our list of phases has no other structure of this formula, so none was compared.", "The gap of a halide in r²SCAN+rVV10 is typically 25 to 35% too narrow, by our tests."], "structure": {"cell": {"a": 19.523, "b": 4.499, "c": 8.879, "beta": 104.1}, "sites": [["Ca", "4i", 0.1616, 0, 0.0948], ["Ca", "4i", 0.4963, 0, 0.7616], ["Sb", "2a", 0, 0, 0], ["I", "2c", 0, 0, 0.5], ["I", "4i", 0.3308, 0, 0.1599], ["I", "4i", 0.3296, 0, 0.6576]], "relaxed_in": "r²SCAN+rVV10", "before_relaxation": {"source": "a calculated one from the Alexandria database", "space_group": "C2/m", "cell": {"a": 19.843, "b": 4.554, "c": 9.077, "beta": 103.36}, "sites": [["Ca", "4i", 0.16, 0, 0.0915], ["Ca", "4i", 0.4973, 0, 0.7645], ["Sb", "2a", 0, 0, 0], ["I", "2c", 0, 0, 0.5], ["I", "4i", 0.3299, 0, 0.155], ["I", "4i", 0.3327, 0, 0.6673]]}}, "values": {"formation_energy_eV_per_atom": -1.715, "energy_above_hull_meV_per_atom": 6, "cohesive_energy_eV_per_atom": 3.61, "band_gap_eV": 1.76, "gap_is_direct": false, "least_direct_gap_eV": 1.81, "density_g_per_cm3": 4.02, "volume_Å3_per_atom": 37.82, "magnetic_order": "none", "formation_energy_with_spin_orbit_eV_per_atom": -1.7, "band_gap_with_spin_orbit_eV": 1.69, "least_direct_gap_with_spin_orbit_eV": 1.75, "dimensions_of_bonding": 3, "is_polar": false, "nearest_neighbours_Å": {"Ca–Sb": 3.06, "Ca–I": 3.12}, "neighbours": {"Ca1": "1 Sb at 3.06 Å and 5 I (2 at 3.12, 1 at 3.21 and 2 at 3.22 Å)", "Ca2": "2 Sb at 3.08 Å and 4 I (1 at 3.16, 2 at 3.25 and 1 at 3.28 Å)", "Sb": "6 Ca (2 at 3.06 and 4 at 3.08 Å) [octahedron, angles 86 to 94°]", "I1": "4 Ca at 3.25 Å", "I2": "4 Ca (1 at 3.21, 2 at 3.22 and 1 at 3.28 Å)", "I3": "3 Ca (2 at 3.12 and 1 at 3.16 Å)"}, "lowest_mixture_of_other_formulas": [{"formula": "Ca3SbI3", "space_group": "I4_132", "share_of_atoms": 0.7, "formation_energy_eV_per_atom": -1.666, "structure_is_from": "the Materials Project"}, {"formula": "CaI2", "space_group": "P-3m1", "share_of_atoms": 0.3, "formation_energy_eV_per_atom": -1.849, "structure_is_from": "the Materials Project"}], "energy_above_that_mixture_meV_per_atom": 6}, "notes_on_the_results": {"notes": ["Through its 5 I, Ca1 shares edges with 4 Ca, and corners with 5 Ca (Ca–I–Ca 85 to 178°). Through its 4 I, Ca2 shares an edge with 1 Ca, and corners with 9 Ca (Ca–I–Ca 85 to 180°). That count leaves out Sb.", "The relaxed crystal is itself among the listed phases, one from Alexandria.", "No moments survive from a start with parallel spins.", "The band gap is indirect, from Γ to the zone-boundary point k = (1, 0, 0). The least direct gap lies at the zone-boundary point k = (1, 0, 0). Here k is in the reciprocal axes of the conventional cell."], "on_the_method": {"known_error": "On compounds with a large volume per atom in our tests, it missed measured formation enthalpies by 0.06 eV per atom and volumes by 1.7% on average. Its competing phases and elements may have used any of our builds. Put on one zero, their energies agreed within 0.13 meV per atom in nine of ten, but about one magnetic run in fifty ended in another state."}}, "run_times": {"relaxation_and_ground_state": ["The learned potential PET-MAD, first guess at the structure, which DFT may not use (10 atoms): 14 s on 4 vCPUs (AMD EPYC).", "Our DFT code, r²SCAN+rVV10 single point, 2 runs (10 atoms): 16 s (24 k-points, spin-polarised) and 17 s (25 k-points) on 4 vCPUs (Intel Xeon).", "Our DFT code, r²SCAN+rVV10 relaxation, 2 runs (10 atoms): 10 s (120 k-points, 2 steps) and 17 s (24 k-points, 6 steps) on 16 vCPUs (Intel Xeon).", "Our DFT code, r²SCAN+rVV10 single point with band energies (10 atoms, 24 k-points, bands at 64 k-points): 10 s on 16 vCPUs (Intel Xeon).", "Our DFT code, r²SCAN+rVV10 single point with band energies (10 atoms, 24 k-points, bands at 25 k-points): 11 s on 4 vCPUs (AMD EPYC).", "Our DFT code, r²SCAN+rVV10+SOC single point with band energies (10 atoms, 25 k-points, bands at 10 k-points): 24 s on 16 vCPUs (Intel Xeon).", "Together these used 20 vCPU-minutes."]}}